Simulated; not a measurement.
{"formula": "CrN", "space_group": "Pmmn", "property": "plasma frequency and Fermi velocity", "method": {"name": "r²SCAN", "program": "The DFT code and BoltzTraP2 26.3.1", "known_error": "In our tests on 28 metals, its plasma frequencies missed the measured ones by 13% in the median and were mostly too high, most of all in the magnets Fe and FeSn, at 1.7 and 2.6 times the measured."}, "notes": ["BoltzTraP2 interpolated the bands from 264 irreducible k-points. The sums over the Fermi surface are at 300 K, without spin–orbit coupling. The plasma frequency is Drude's, unscreened. All electrons are taken to have one mean free path λ, which isn't calculated. Correlations that make electrons heavier are left out.", "These are the figures of the magnetic order that is given, and can change much with that order.", "The remaining notes are on the crystal's structure and ground state.", "r²SCAN can give a metal moments that are too large, or that the real one lacks, and can choose the wrong order."], "structure": {"origin_choice": 2, "cell": {"a": 3.1, "b": 9.726, "c": 4.464}, "sites": [["Cr", "2a", 0.25, 0.25, 0.0903], ["Cr", "4e", 0.25, 0.6046, 0.4447], ["N", "2b", 0.25, 0.75, 0.1645], ["N", "4e", 0.25, 0.0868, 0.3168]], "relaxed_in": "r²SCAN", "starting_structure": "a calculated one from the Alexandria database"}, "values": {"plasma_frequency_eV": 2.71, "rms_fermi_velocity_1e5_m_per_s": 2.9, "resistivity_times_mean_free_path_1e-16_ohm_m2": 20.7, "lowest_plasma_frequency_eV": 2.31, "highest_plasma_frequency_eV": 3.18, "resistivity_times_mean_free_path_along_best_axis_1e-16_ohm_m2": 15.0, "resistivity_times_mean_free_path_along_worst_axis_1e-16_ohm_m2": 26.7}, "ground_state": {"method": "r²SCAN", "program": "dft", "energy_above_hull_meV_per_atom": 284, "magnetic_order": "antiferromagnetic"}, "notes_on_the_results": {"notes": ["The plasma frequency is 3.18 eV along a, 2.57 along b and 2.31 along c, with a root mean square of 2.71. On their own k-mesh, these sums have 0.38 states per eV and atom at the Fermi level.", "The resistivity times λ is 15.0 × 10⁻¹⁶ Ω m² along a, 24.2 along b and 26.7 along c, with a harmonic mean of 20.7.", "The remaining notes are on the crystal's structure and ground state.", "The crystal lies 284 meV per atom above another structure of this formula, a measured one (COD 9016422) in space group Fm-3m."]}, "run_times": {"this_property": ["r²SCAN single point with band energies, 3 runs (12 atoms, 704 k-points, spin-polarised): from 28 s (bands at 115 k-points) to 55 s (bands at 320 k-points) on 16 vCPUs (AMD EPYC), summing to 2.1 min.", "BoltzTraP2, band interpolation and Boltzmann transport, 2 runs (12 atoms, 12 bands): 5 s (115 irreducible k-points) and 6 s (264 irreducible k-points) on 4 vCPUs (AMD EPYC).", "Together these used 35 vCPU-minutes."]}}